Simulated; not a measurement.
{"formula": "Li3Mn2(HP2O7)(P2O7)", "space_group": "P1", "property": "refractive index and optical absorption", "method": {"name": "r²SCAN+U by independent particles, moved to HSE06's gap, without excitons, local fields, phonons or spin–orbit coupling", "program": "dft", "known_error": "We have no test on magnets, and in our tests on 54 other crystals with direct gaps over 1.2 eV, it missed the refractive index measured below the gap by 3% on average."}, "notes": ["In a magnet one shift for all transitions is crude, and those within an ion's own shell, which colour many such crystals, are missing.", "The onsets share the error of HSE06's gap. We have no test on such salts of divalent manganese, and in our tests on ten ionic halides without moments, to which it gave 4 to 6 eV, HSE06 was 1.1 to 2.6 eV narrower than the measured band gap.", "The remaining notes are on the crystal's structure and ground state.", "In our tests on oxides of divalent Mn or Ni, the gap in r²SCAN with a U was mostly too narrow, by up to 1.8 eV.", "r²SCAN+U can choose the wrong magnetic order, or give one to a crystal that really has none."], "structure": {"cell": {"a": 5.009, "b": 4.99, "c": 12.594, "alpha": 85.15, "beta": 83.12, "gamma": 62.66}, "sites": [["Li", "1a", 0, 0, 0], ["Li", "1a", 0.2024, 0.2748, 0.4355], ["Li", "1a", 0.7897, 0.6952, 0.5747], ["Mn", "1a", 0.075, 0.9925, 0.7476], ["Mn", "1a", 0.9148, 0.975, 0.2633], ["H", "1a", 0.5125, 0.9625, 0.007], ["P", "1a", 0.3932, 0.3609, 0.8807], ["P", "1a", 0.4388, 0.3353, 0.6503], ["P", "1a", 0.5527, 0.6354, 0.3591], ["P", "1a", 0.5923, 0.6036, 0.1303], ["O", "1a", 0.2084, 0.337, 0.5826], ["O", "1a", 0.2262, 0.7004, 0.8825], ["O", "1a", 0.2405, 0.9033, 0.3746], ["O", "1a", 0.254, 0.732, 0.1444], ["O", "1a", 0.2853, 0.1986, 0.9686], ["O", "1a", 0.2995, 0.2776, 0.7699], ["O", "1a", 0.4466, 0.6358, 0.6531], ["O", "1a", 0.5457, 0.3346, 0.3565], ["O", "1a", 0.6899, 0.6915, 0.2382], ["O", "1a", 0.7013, 0.7642, 0.0397], ["O", "1a", 0.7331, 0.2345, 0.8663], ["O", "1a", 0.7516, 0.0676, 0.6345], ["O", "1a", 0.7639, 0.2658, 0.1272], ["O", "1a", 0.7849, 0.6365, 0.425]], "relaxed_in": "r²SCAN+U (U = 1.7 eV on Mn)", "starting_structure": "a calculated one from the Alexandria database"}, "values": {"refractive_index_at_long_wavelengths": 1.6, "electronic_permittivity": 2.55, "refractive_index_at_589_nm": 1.61, "refractive_index_at_589_nm_by_polarisation": {"at 38° from c": 1.6, "at 41° from a": 1.6, "at 59° from b": 1.63}, "birefringence_at_long_wavelengths": 0.035, "birefringence_at_589_nm": 0.037, "abbe_number": 71, "onset_of_direct_absorption_at_1_per_μm_eV": 6.27, "onset_above_band_gap_eV": 0.82, "onset_of_direct_absorption_at_10_per_μm_eV": 7.95, "direct_absorption_at_589_nm_per_μm": 0, "efficiency_of_an_ideal_solar_cell_0.5_μm_thick_by_direct_absorption_percent": 0.0}, "ground_state": {"method": "r²SCAN+U", "program": "dft", "energy_above_hull_meV_per_atom": 36, "magnetic_order": "antiferromagnetic"}, "notes_on_the_results": {"notes": ["Every transition is moved up by 1.07 eV, which makes the least direct gap 5.48 eV, as in HSE06. The band gap in HSE06 is 5.44 eV, and without phonons nothing is absorbed between the two.", "The transition across r²SCAN+U's least direct gap is forbidden or nearly so: its Kane energy 2|p|²/m is under 0.01 eV. The first transition at that point whose mean Kane energy is 1 eV or more lies 2.46 eV higher.", "Direct absorption that is under 1 per μm, but can still matter in a thick piece, begins at the least direct gap of 5.48 eV.", "Some polarisation reaches 1 per μm at 6.16 eV, and at 6.99 eV all of them do, a spread of 0.84 eV. The first polarisation lies at 56° from b and the last at 34° from c, 44° apart. In between, the strongest absorption falls back to 1.0 per μm, at 6.52 eV."]}, "run_times": {"this_property": ["HSE06 single point with band energies (48 atoms, 12 k-points, bands at 4 k-points, spin-polarised): 2.6 min on 16 vCPUs (Intel Xeon).", "r²SCAN+U single point with independent-particle optics (48 atoms, 96 k-points, 291 bands, k·p interpolation between the k-points, spin-polarised): 13 min on 16 vCPUs (Intel Xeon).", "r²SCAN+U single point with independent-particle optics (48 atoms, 96 k-points, 1 k-point for the optics, 97 empty bands, spin-polarised): 4.3 min on 16 vCPUs (Intel Xeon).", "Together these used 5.2 vCPU-hours."]}}